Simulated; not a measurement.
{"material": "AuPb₃ with Sn on 10 of 24 Pb sites", "family": "alloyed compounds of solder joints and wire bonds", "design": {"compound": "AuPb3", "pad_additive": "none", "pad_percent": 20, "solder_additive": "Sn", "solder_percent": 40}, "formula": "Au4Pb7Sn5", "started_from": "a measured structure of the plain compound (Wang and Giessen, Metallurgical Transactions 2, 2195, 1971; Crystallography Open Database 1510273)", "space_group_of_that_start": "I-42m", "method": "r²SCAN, at 0 K, with the cell and atoms relaxed and without spin–orbit coupling", "check_against_measurements": {"summary": "For plain compounds the change of volume passed its check against diffraction, where differences between two missed by 1.6 percentage points (root mean square, 106 crystals), or 2.1 for those of Fe and Co (19). So did an additive's effect on it in alloys without Fe or Co, missing by 0.8 in 10 series. The heat was compared with calorimetry on 52 crystals, and on 11 additions, whose effects it missed by 3.7 kJ for each mole of atoms, against a bar of 2.5, and the energy above rivals is unchecked.", "properties": {"change of volume": {"bar": "missed, with an error in an additive's effect of 1.01 percentage points in alloys with Fe or Co, the only ones that missed, against a bar of 1 and 1.7 for predicting no change", "least_change_taken_as_resolved": "2.2 percentage points"}, "heat of reaction": {"bar": "missed, with an error in a change of 11 kJ for each mole of atoms, against a bar of 8 and 27 for predicting no change", "least_change_taken_as_resolved": "11.1 kJ/mol of atoms"}}}, "warnings": "The compound is in the lowest of the ordered structures that were tried, which isn't always the one that is known, and it may form only when hot or under pressure. Most measured compounds of Cu, Ni, Fe and Co give out more heat than is calculated, so a positive heat needn't mean that one doesn't form. The rivals are the elements and a list of binary compounds, calculated in the same way, with no solid solutions or ternary compounds. Phonons aren't tested.", "volume_change_on_forming_from_the_solid_elements_percent": -0.42, "heat_of_formation_kJ_per_mole_of_atoms": -6.22, "energy_above_its_rivals_kJ_per_mole_of_atoms": 3.86, "rivals_lowest_mixture_by_shares_of_the_atoms": {"Pb": 0.438, "AuSn": 0.375, "AuSn2": 0.188}, "largest_move_of_an_atom_on_relaxing_angstrom": 0.59, "largest_strain_of_the_cells_shape_percent": 1.0, "passes_the_test_of_stability": true, "test_of_stability": "On relaxing, no atom moves by over 0.6 Å and the cell's shape strains by at most 12%. The crystal also lies at most 5 kJ for each mole of atoms above its rivals, or, if the compound without additives already lies above its own rivals, at most 5 kJ more than that.", "volume_cubic_angstrom_per_atom": 26.519, "density_g_per_cm3": 11.083, "structure_before_relaxing": {"cell_angstrom": [[9.0066, 0.0, 0.0], [0.9704, 8.9542, 0.0], [3.8815, 3.4836, 10.613]], "symbols": ["Au", "Au", "Au", "Au", "Pb", "Pb", "Sn", "Sn", "Sn", "Pb", "Pb", "Pb", "Sn", "Sn", "Pb", "Pb", "Au", "Au", "Au", "Au", "Sn", "Sn", "Sn", "Pb", "Pb", "Pb", "Sn", "Pb", "Pb", "Pb", "Pb", "Sn"], "fractional_positions": [[0.294, 0.294, 0.853], [0.294, 0.706, 0.0], [0.706, 0.706, 0.647], [0.706, 0.294, 0.0], [0.36, 0.36, 0.07], [0.36, 0.64, 0.75], [0.64, 0.64, 0.93], [0.64, 0.36, 0.25], [-0.0, 0.194, 0.0765], [0.194, 0.0, 0.3265], [0.0, 0.806, 0.6735], [0.806, 0.0, 0.4235], [-0.0, 0.4, 0.275], [0.4, 0.0, 0.025], [-0.0, 0.6, 0.975], [0.6, 0.0, 0.225], [0.294, 0.294, 0.353], [0.294, 0.706, 0.5], [0.706, 0.706, 0.147], [0.706, 0.294, 0.5], [0.36, 0.36, 0.57], [0.36, 0.64, 0.25], [0.64, 0.64, 0.43], [0.64, 0.36, 0.75], [0.0, 0.194, 0.5765], [0.194, 0.0, 0.8265], [0.0, 0.806, 0.1735], [0.806, -0.0, 0.9235], [-0.0, 0.4, 0.775], [0.4, 0.0, 0.525], [-0.0, 0.6, 0.475], [0.6, 0.0, 0.725]]}, "structure_after_relaxing": {"cell_angstrom": [[8.9251, 0.0073, -0.0267], [0.9669, 9.0153, -0.0033], [3.8166, 3.5097, 10.5359]], "symbols": ["Au", "Au", "Au", "Au", "Pb", "Pb", "Sn", "Sn", "Sn", "Pb", "Pb", "Pb", "Sn", "Sn", "Pb", "Pb", "Au", "Au", "Au", "Au", "Sn", "Sn", "Sn", "Pb", "Pb", "Pb", "Sn", "Pb", "Pb", "Pb", "Pb", "Sn"], "fractional_positions": [[0.2855, 0.29052, 0.85904], [0.30665, 0.72091, 0.01479], [0.69031, 0.7016, 0.64942], [0.72535, 0.33921, 0.01903], [0.36296, 0.37189, 0.07389], [0.33832, 0.63665, 0.76109], [0.63577, 0.6501, 0.90947], [0.62738, 0.3791, 0.26086], [0.00236, 0.17823, 0.06589], [0.19794, -0.00812, 0.30549], [0.00531, 0.80733, 0.65224], [0.79803, -0.00675, 0.41264], [0.00121, 0.33685, 0.29616], [0.42237, 0.01507, -0.01301], [-0.00607, 0.5777, 1.02439], [0.60355, 0.02492, 0.19655], [0.2893, 0.3291, 0.36266], [0.30559, 0.69215, 0.48753], [0.71323, 0.7055, 0.19034], [0.69715, 0.29822, 0.49516], [0.36178, 0.35846, 0.5796], [0.38487, 0.65247, 0.24165], [0.62984, 0.62608, 0.45546], [0.63889, 0.34843, 0.76225], [-0.00834, 0.19316, 0.59229], [0.19351, -0.00854, 0.82422], [0.01059, 0.81921, 0.17007], [0.79403, -0.06037, 0.92122], [-0.00323, 0.42013, 0.77836], [0.38852, 0.00781, 0.50574], [0.01066, 0.59726, 0.4527], [0.59665, 0.00585, 0.69277]]}, "additives_sites": "One ordered arrangement, the lowest that the learned potential PET-MAD found on relaxing candidates. It also gave the starting volume.", "unused_percentage": "Where the design's additive is \"none\", nothing is added, and the percentage beside it has no effect.", "run_times": ["search of arrangements with the learned potential PET-MAD (32 atoms): 330 s on 16 vCPUs (AMD EPYC).", "r²SCAN relaxation of the cell (32 atoms): 1,974 s on 16 vCPUs (AMD EPYC).", "r²SCAN relaxation of the cell (32 atoms): 2,380 s on 60 vCPUs (AMD EPYC).", "r²SCAN bands in the DFT code (32 atoms): 117 s on 60 vCPUs (AMD EPYC)."]}